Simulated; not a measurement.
{"title": "C (adatom) + Ge (top layer) → C (top layer) + Ge (adatom), on Si(001)-2×1, with its top layer of Ge, with its path", "sort": "an adatom's exchange into the top layer", "process": "epitaxy on Si from the vapour, or its doping, pretreatment or contamination", "equation": "C (adatom) + Ge (top layer) → C (top layer) + Ge (adatom)", "surface": "Si(001)-2×1, with its top layer of Ge: rows of dimers, eight to a cell. It is clean. Before the step it holds one adatom, in the lowest place that was found outside the top layer. The displaced atom ends wherever the lowest path that was found leaves it, which needn't be its own lowest place.", "series": [{"series": "an adatom's exchange into the top layer, as the dopant changes (crystal: Si; face: (001)-2×1; cover: none; top layers: with its top layer of Ge)", "what_changes": "the dopant", "here": "C"}, {"series": "an adatom's exchange into the top layer, as the top layers change (dopant: C; crystal: Si; face: (001)-2×1; cover: none)", "what_changes": "the top layers", "here": "with its top layer of Ge"}], "method": {"slab": "The slab has 7 atomic layers, and was built at the bulk's r²SCAN+rVV10 lattice constants. Its lowest two layers are held, as is the underside's ending of H. The top's reconstruction and cover were chosen, and weren't tested against others. For this record DFT relaxed all but the 64 held atoms of the slab's 145 (Ge₁₆Si₉₆CH₃₂), in a periodic cell of 15.37 by 15.37 Å at 90° (2.36 nm²) that is 22.5 Å high.", "dft": "Plane-wave PAW DFT in our DFT code, with a cutoff of 510 eV (around which the plane waves fade out), the single k-point (0.25, 0.25), Gaussian smearing of 0.02 eV and a dipole correction. Structures were converged on r²SCAN+rVV10's own forces, to 0.03 eV/Å unless a doubt says otherwise, by our optimiser, in which a learned potential only chooses the next point. Each energy is then a single point with a search for lower electronic states, magnetic ones included. The values in HSE06-D3(BJ), rev-vdW-DF2 and RPBE are such single points on r²SCAN+rVV10's structures, and not those methods' own minima or saddles. RPBE has no dispersion term, so can put a state that dispersion binds, as it does a large adsorbed molecule, far too high.", "search": "Paths were searched with the potential PET-MAD (PET-MAD-S 1.6, learned from r²SCAN without spin), with D3(BJ) added. It relaxed 28 chains of images to 7 given ends, and found 28 paths, repeats included. 3 of the lowest paths were then tried in DFT. The record gives one that runs downhill from the gas if there is one, and otherwise the lowest, preferring those without side reactions. Each saddle has a negative curvature in DFT, and was followed down on both sides. A lower path, or another reaction altogether, may exist.", "zero_point_terms": "They are harmonic, from the vibrations of 7 atoms at and around the reacting bonds, with all the others held. Each is for r²SCAN+rVV10's own states, and needn't suit a method whose value is between others. ", "warnings": "The optimiser's points go through the program's interface for dynamics, which can warn of a trajectory's energy whenever the search jumps to an unrelated structure. A real change of electronic state at a given structure shows against its single point, and is then listed as a doubt."}, "known_errors": ["This sort of step hasn't been checked against measurements. Where 17 of our saddles' energies from the gas were set against experiments, mostly for small molecules on silicon and metals, r²SCAN+rVV10 was off by 0.38 eV on average (70% of their mean size), and too low in 16. On the same structures the error was 0.30 eV (55%) in rev-vdW-DF2, 0.28 eV (51%) in RPBE.", "In 94 random steps of this kind, a second search with two to four times the tries found a path more than 0.1 eV lower, or one with no barrier, in 6, where barriers averaged 1.0 eV. Six slower ones hadn't ended, and neither search can find a mechanism that wasn't among its routes.", "On our structures, mostly of non-metals, VASP's single points repeated 133 of r²SCAN+rVV10's barriers to 0.008 eV on average (1% of their mean size), and 159 reaction energies to 0.012 eV (1%). A finer k-mesh moved such values by under 0.01 eV on average (under 1%), and by 0.17 eV at most.", "Energies are electronic ones, extrapolated to no smearing, with no zero-point, thermal or entropy terms and no spin–orbit coupling. They hold for this slab and coverage, and the slab's size wasn't varied for this case."], "doubts": ["Some of these results are doubtful; see the notes after them."], "reacting_bonds": {"site_and_mechanism": "the C adatom takes a top Ge atom's place, and pushes it out onto the surface"}, "outcome": "Two saddles were found on the path.", "values": [{"quantity": "barrier"}, {"quantity": "reverse barrier"}, {"quantity": "reaction energy"}, {"quantity": "reaction energy to the lowest product found"}], "notes": ["HSE06-D3(BJ)'s values are less sure, since the program warned of saddle 1 and intermediate 1 (dispersion reference change)."], "states": {"about": "All of these are r²SCAN+rVV10's, unless a key names another method. An atom's number is its place in the cell, and a bonded neighbour is any atom within about 1.3 times the sum of the covalent radii, which at a saddle can be a mere contact. Energies count from the surface before the step, with any arriving gas far away. An imaginary wavenumber is from DFT's curvature along a direction that the optimiser's model gave, so its size is a lower limit. Bader's charges are left out where their basins were doubtful, and on a slab with covalent bonds between like atoms, where their signs can mislead. Löwdin's are on another scale, and are too positive by the electrons that their orbitals miss, as their mean shows. A slab's gap and edges are those of the whole thin slab at its k-points, surface states and underside included, so they aren't the material's own. Those points omit Γ, so they can overstate even the slab's gap, and serve only to compare states. The dipole is the whole cell's, and is positive where its positive end is on top.", "in_order": [{"state": "the surface before the step", "is": "a minimum", "energy_eV": 0.0, "bonded_neighbours_Å": {"C145": "Si27 1.83, Ge15 1.88, Ge11 1.90", "Ge16": "Si32 2.47, Si28 2.47, Ge15 2.53"}, "loewdin_charges_e": {"C145": -0.78, "Ge16": -0.1, "mean of all atoms": 0.04}, "gap_eV": {"r²SCAN+rVV10": 0.5, "HSE06-D3(BJ)": 0.81}, "band_edges_from_the_vacuum_eV": {"r²SCAN+rVV10": {"highest_filled": -5.22, "lowest_empty": -4.72}, "HSE06-D3(BJ)": {"highest_filled": -5.33, "lowest_empty": -4.52}}, "dipole_e_Å": -0.05}, {"state": "the path's start", "is": "a minimum", "energy_eV": 0.02}, {"state": "saddle 1", "is": "a saddle", "energy_eV": 0.78, "imaginary_wavenumber_per_cm": 159, "bonded_neighbours_Å": {"C145": "Si27 1.78, Ge15 1.85", "Ge16": "Si32 2.44, Si28 2.48, Ge15 2.47"}, "loewdin_charges_e": {"C145": -0.63, "Ge16": -0.15, "mean of all atoms": 0.04}, "gap_eV": {"r²SCAN+rVV10": 0.59, "HSE06-D3(BJ)": 0.94}, "dipole_e_Å": -0.19, "other_bonds_since_the_reactants": "Ge11–Si27 formed, and Ge11–C145 and Si27–Si31 parted"}, {"state": "intermediate 1", "is": "a minimum", "energy_eV": -1.0, "bonded_neighbours_Å": {"C145": "Ge15 1.83, Si27 1.84, Si31 1.88", "Ge16": "Ge15 2.36, Si28 2.56, Si32 2.56"}, "loewdin_charges_e": {"C145": -0.84, "Ge16": 0.01, "mean of all atoms": 0.04}, "gap_eV": {"r²SCAN+rVV10": 0.75, "HSE06-D3(BJ)": 1.11}, "dipole_e_Å": -0.06, "other_bonds_since_the_reactants": "Ge11–Si27, Ge15–Si32 and Si31–C145 formed, and Ge11–C145 and Si27–Si31 parted"}, {"state": "saddle 2", "is": "a saddle", "energy_eV": -0.86, "imaginary_wavenumber_per_cm": 52, "bonded_neighbours_Å": {"C145": "Ge15 1.85, Si27 1.86, Si31 1.87", "Ge16": "Si28 2.44, Si32 2.46, Ge15 2.60"}, "loewdin_charges_e": {"C145": -0.74, "Ge16": -0.11, "mean of all atoms": 0.04}, "gap_eV": {"r²SCAN+rVV10": 0.65, "HSE06-D3(BJ)": 0.99}, "dipole_e_Å": -0.1, "other_bonds_since_the_reactants": "Ge11–Si27 and Si31–C145 formed, and Ge11–C145, Ge15–Si31 and Si27–Si31 parted"}, {"state": "the path's end", "is": "a minimum", "energy_eV": -1.34, "bonded_neighbours_Å": {"C145": "Si27 1.85, Si31 1.89, Ge15 2.00, Ge16 2.33", "Ge16": "C145 2.33, Si32 2.43, Si28 2.44, Ge15 2.49"}, "loewdin_charges_e": {"C145": -0.77, "Ge16": 0.06, "mean of all atoms": 0.04}, "gap_eV": {"r²SCAN+rVV10": 0.75, "HSE06-D3(BJ)": 1.12}, "dipole_e_Å": -0.04, "other_bonds_since_the_reactants": "Ge11–Si27, Ge16–C145 and Si31–C145 formed, and Ge11–C145, Ge15–Si31 and Si27–Si31 parted"}]}, "structures": {"about": "Positions in Å of the reacting groups and the atoms that hold them, with the vacuum along +z. The slab is periodic in its plane, so two bonded atoms may be printed a cell apart. The minima and saddles are r²SCAN+rVV10's.", "the path's start": "Ge11 8.99 7.90 15.13; Ge15 8.92 11.23 15.29; Ge16 11.41 11.50 15.48; Si27 7.62 9.85 13.48; Si28 11.32 9.65 13.81; Si31 7.82 13.05 13.83; Si32 11.50 13.31 13.78; C145 8.04 9.55 15.22", "saddle 1": "Ge11 8.89 7.89 14.78; Ge15 8.94 11.63 15.12; Ge16 11.39 11.55 15.44; Si27 7.64 9.62 13.53; Si28 11.37 9.67 13.83; Si31 7.86 13.53 13.90; Si32 11.51 13.35 13.79; C145 7.71 10.26 15.20", "saddle 2": "Ge11 8.80 7.94 14.66; Ge15 9.12 11.30 15.97; Ge16 11.66 11.47 15.43; Si27 7.77 9.96 13.69; Si28 11.46 9.64 13.83; Si31 7.76 13.33 13.77; Si32 11.45 13.27 13.77; C145 8.11 11.62 14.45", "the path's end": "Ge11 8.81 8.05 14.75; Ge15 8.53 10.64 16.18; Ge16 10.55 11.43 14.96; Si27 7.81 9.98 13.56; Si28 11.44 9.51 13.77; Si31 7.86 13.27 13.79; Si32 11.38 13.38 13.76; C145 8.29 11.54 14.41"}, "notes_on_the_results": {"doubts": ["The program warned of the lowest product in HSE06-D3(BJ) (dispersion reference change)."]}, "run_times": ["relaxations with the learned potential PET-MAD and D3(BJ), 5 runs (145 atoms): 66 to 277 s each on 8 vCPUs (AMD EPYC, Intel Xeon).", "r²SCAN+rVV10 relaxation in our DFT code, with the learned potential PET-MAD choosing the steps, 6 runs (145 atoms): 60 to 148 s each on 16 vCPUs (AMD EPYC).", "r²SCAN+rVV10 single point in our DFT code, with a search for lower electronic states, 11 runs (145 atoms): 116 to 257 s each on 16 vCPUs (AMD EPYC).", "search for the step's paths with the learned potential PET-MAD and D3(BJ) (145 atoms): 2,515 s on 16 vCPUs (AMD EPYC).", "r²SCAN+rVV10 search for saddles and their ends in our DFT code, with the learned potential PET-MAD choosing the steps (145 atoms): 1,829 s on 16 vCPUs (AMD EPYC).", "rev-vdW-DF2 single point in our DFT code, with a search for lower electronic states, 2 runs (145 atoms): 81 to 95 s each on 16 vCPUs (AMD EPYC).", "RPBE single point in our DFT code, with a search for lower electronic states, 2 runs (145 atoms): 72 to 75 s each on 16 vCPUs (AMD EPYC, Intel Xeon).", "HSE06-D3(BJ) single point in our DFT code, with a search for lower electronic states (145 atoms): 22 s on one H100.", "rev-vdW-DF2 single points on 4 structures in our DFT code, with a search for lower electronic states (145 atoms): 522 s on 16 vCPUs (Intel Xeon).", "RPBE single points on 4 structures in our DFT code, with a search for lower electronic states (145 atoms): 322 s on 16 vCPUs (AMD EPYC).", "HSE06-D3(BJ) single points on 4 structures in our DFT code, with a search for lower electronic states (145 atoms): 91 s on one H100.", "r²SCAN+rVV10 force constants by finite differences in our DFT code, 5 runs (145 atoms): 538 to 632 s each on 16 vCPUs (AMD EPYC).", "HSE06-D3(BJ) single point in our DFT code, with a search for lower electronic states (145 atoms): 28 s on one H200."]}